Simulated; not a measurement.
{"material": "amorphous La₂Si₂O₇", "defect": "Ni in place of Si", "method": "These results are calculated by density functional theory, in the hybrid HSE06 unless a key names another functional. The film is modelled by 6 periodic cells, with no surface, which were chosen from 8 for a low energy, a wide gap and few dangling bonds. First the learned potential PET-MAD-S 1.6 quenched them from the melt at about 70 K/ps, with springs to keep hot anions from pairing. r²SCAN then aged each by keeping whichever of over 100 local disturbances lowered it, and r²SCAN+rVV10 relaxed it to zero stress. Plain r²SCAN then relaxed its atoms once more. Each site is a random Si atom of a cell. The film only relaxes about the defect, and isn't melted or annealed with it, so an impurity that was there during growth may be bonded otherwise. Our plane-wave PAW DFT code relaxed each charge at fixed volume and spin, first in r²SCAN (500 eV) from distorted starts and from the neighbouring charges' structures, and then in HSE06 (450 eV) from the best of those, and at some sites also from the bond that two holes make in the cell with nothing added, at Γ. Spin–orbit coupling and zero-point motion are left out. Charged cells have Kumagai and Oba's correction, and vertical levels that of Gake et al., both in our own code, with the film's dielectric constants from perturbation theory in r²SCAN, at Γ in one to three of its cells. A carrier that is trapped away from the defect gets a point charge of its own, even in a neutral cell. Where such a neutral has one pair and no spin, the defect's point charge is shifted by the dipole of the ions' moves. With a distant carrier the correction is rough, and can be off by more than the error stated below.", "known_error": "In our tests, mostly on vacancies, H and main-group guests in oxides and nitrides, a site's thermodynamic level in HSE06 moved by 0.05 eV in VASP at the same structures (root mean square), by 0.2 in a cell four times as large, and by 0.2 with 60% more starts, which moved a mean of six sites by 0.1. Most hardly moved, and a few by 1 eV or more. Those starts moved HSE06's vertical levels by 0.4 eV, and formation energies in both HSE06 and r²SCAN by 0.2, apart from two sites in Si₃N₄. Where we compared them, HSE06's gaps of such cells lay from about 1.5 eV under measured ones (SiO₂ and AlN) to about 1 over (Nb₂O₅), so whether a level near an edge is in a real film's gap isn't settled.", "check_against_measurements": "In HSE06, eleven vertical levels in amorphous oxides were 0.9 eV from measured absorption, photoemission and detrapping energies (root mean square), which misses our bar of 0.6, though an absorption also has the attraction that these leave out. The error in a change was 1.2 eV, against 2.1 for predicting none. HSE06's thermodynamic levels in two silicate glasses failed against redox potentials in melts: under 80% of pairs were in order, and changes were worse than predicting none. A melt compensates each charge and these cells don't, and the errors follow the defect's charge, by about 1 eV for each unit.", "definitions": "A level is the Fermi level at which two relaxed charges are equal in energy, whatever barrier lies between them. A vertical level keeps the atoms of its first charge, and has no attraction between electron and hole. Each method's edges are its own highest filled and lowest empty levels of the same cell with nothing added. They can be tail states, and they and the film's own traps can lie on the miscoordinated atoms that a fast quench leaves. U is the level at which a charge gains an electron less that at which it loses one. It is given only at sites where every carrier is on or beside the defect, and the spin on the Ni changes in both steps with no bond between anions made or broken, so its mean needn't be the difference of the mean levels. A carrier counts as spread if under about half of it lies in a sphere of 15 atoms' volume. So small a cell can't hold a shallow, hydrogen-like state. A state with no unpaired electron is spin-restricted. Each method has its own state of each charge, which is the lowest that it found before any correction, except that one with a spread carrier has to be 0.7 eV lower to count, and one with a carrier trapped elsewhere 0.5 eV. Charges that weren't tried can be lower, as the film itself can trap further carriers. A bond is any contact within 0.45 Å of the covalent radii's sum that no third atom bridges at over 80°. But two cations, or two anions, that have two N or O neighbours in common count as bonded only if they share a filled orbital near the gap. Formation energies have the Fermi level at the method's own valence edge, and exchange atoms with fcc Ni and Si. They leave out what the glass itself gained, where undoing the defect shows a gain. If the Ni held all the change, its formal valence would be the charge plus 4. An atom's spin or share is that in its Voronoi cell. Where a state lists contacts between the film's cations, two that have an N or O neighbour in common appear only if they share a filled orbital near the gap. A real bond can be missing from that list.", "charges_tried": ["+1", "0", "−1", "−2", "−3"], "site": "3 of 6", "place_angstrom": [10.47, 4.58, 9.84], "bonds_of_the_Si_that_was_there_in_r2scan": "O at 1.59, O at 1.62, O at 1.64, O at 1.66 Å", "the_host_cells_atoms_by_number_of_bonds_in_r2scan": {"La": {"6": 5, "7": 5, "8": 8, "9": 2}, "O": {"2": 6, "3": 41, "4": 23}, "Si": {"4": 20}}, "structure_before_relaxing_made_from_the_r2scan_host": {"lattice_angstrom": [[11.81, 0.289, 0.08], [0.31, 12.136, 0.123], [0.08, 0.119, 11.095]], "positions_angstrom": {"La1": [2.9, 0.61, 9.01], "La2": [9.07, 11.28, 7.89], "La3": [2.31, 6.81, 6.13], "La4": [4.66, 9.2, 4.37], "La5": [11.25, 7.56, 8.66], "La6": [0.6, 5.82, 1.47], "La7": [6.81, 10.69, 10.8], "La8": [9.57, 10.45, 2.65], "La9": [7.9, 5.48, 3.85], "La10": [0.97, 10.53, 6.26], "La11": [8.56, 6.99, 11.6], "La12": [9.14, 1.71, 4.58], "La13": [5.06, 5.18, 8.79], "La14": [9.19, 1.2, 11.03], "La15": [0.87, 11.96, 1.95], "La16": [0.75, 3.51, 7.18], "La17": [2.43, 9.13, 9.3], "La18": [5.68, 0.38, 2.59], "La19": [8.43, 3.97, 7.58], "La20": [3.41, 3.12, 1.04], "O21": [3.61, 7.03, 4.22], "O22": [7.1, 0.71, 9.63], "O23": [8.94, 7.86, 9.38], "O24": [3.94, 8.6, 0.26], "O25": [1.64, 11.87, 4.22], "O26": [6.65, 7.6, 4.76], "O27": [5.0, 1.09, 6.69], "O28": [6.82, 0.6, 4.6], "O29": [8.92, 9.14, 4.76], "O30": [3.34, 6.92, 8.65], "O31": [2.51, 10.79, 0.04], "O32": [4.67, 9.29, 6.69], "O33": [6.91, 8.97, 8.21], "O34": [2.03, 9.01, 4.79], "O35": [6.86, 9.89, 3.4], "O36": [3.17, 5.23, 2.19], "O37": [11.98, 10.16, 3.12], "O38": [2.94, 4.69, 10.07], "O39": [4.77, 1.83, 10.42], "O40": [10.56, 5.8, 10.9], "O41": [9.24, 3.58, 9.91], "O42": [4.37, 11.6, 4.32], "O43": [10.91, 11.25, 0.69], "O44": [5.34, 5.19, 3.84], "O45": [10.7, 5.78, 3.21], "O46": [1.29, 7.5, 2.7], "O47": [10.44, 9.49, 6.88], "O48": [10.03, 0.85, 8.82], "O49": [5.5, 2.84, 2.14], "O50": [9.65, 4.89, 5.37], "O51": [5.05, 7.22, 2.17], "O52": [1.03, 3.55, 1.19], "O53": [6.73, 11.1, 6.85], "O54": [10.39, 2.67, 6.82], "O55": [5.1, 10.7, 8.98], "O56": [7.32, 4.92, 1.54], "O57": [7.09, 2.51, 0.25], "O58": [8.72, 7.52, 6.82], "O59": [2.34, 10.97, 8.01], "O60": [1.3, 5.56, 8.09], "O61": [6.45, 3.23, 8.85], "O62": [10.83, 12.27, 6.54], "O63": [1.3, 6.91, 10.31], "O64": [0.58, 4.98, 5.29], "O65": [9.18, 10.7, 10.1], "O66": [11.88, 3.7, 9.9], "O67": [11.14, 1.9, 0.81], "O68": [4.91, 10.83, 1.3], "O69": [2.7, 1.45, 5.34], "O70": [0.65, 1.19, 7.76], "O71": [4.4, 5.44, 6.44], "O72": [7.17, 6.17, 8.38], "O73": [11.66, 9.65, 9.78], "O74": [9.96, 8.83, 0.77], "O75": [7.87, 11.76, 1.43], "O76": [10.86, 7.32, 5.41], "O77": [6.65, 8.42, 11.42], "O78": [1.23, 8.38, 7.42], "O79": [2.95, 1.18, 2.58], "O80": [3.14, 2.72, 7.54], "O81": [4.57, 3.16, 5.2], "O82": [2.78, 9.71, 2.43], "O83": [7.78, 1.22, 6.79], "O84": [5.24, 6.3, 10.8], "O85": [10.06, 0.36, 3.17], "O86": [8.05, 2.83, 2.81], "O87": [6.83, 4.41, 5.77], "O88": [8.32, 7.65, 2.77], "O89": [1.84, 1.67, 10.84], "O90": [10.46, 5.19, 8.32], "Si91": [5.71, 10.0, 7.66], "Si92": [2.77, 0.45, 4.03], "Si93": [7.58, 8.55, 3.9], "Si94": [3.86, 2.16, 6.22], "Si95": [6.98, 3.34, 1.68], "Si96": [10.54, 10.11, 10.84], "Si97": [2.23, 5.96, 9.38], "Si98": [3.55, 10.04, 1.01], "Si99": [6.31, 2.08, 9.98], "Si100": [10.89, 1.29, 7.54], "Si101": [7.85, 7.6, 8.21], "Si102": [5.18, 7.51, 0.56], "Si103": [0.5, 2.51, 0.08], "Si104": [1.49, 8.96, 3.25], "Si105": [4.2, 6.11, 3.05], "Si106": [10.94, 5.74, 4.8], "Si107": [9.76, 8.39, 5.94], "Si108": [5.27, 4.61, 5.38], "Si109": [6.45, 0.54, 6.17], "Ni110": [10.47, 4.58, 9.84]}}, "gap_in_hse06_ev": 5.94, "gap_in_r2scan_ev": 4.68, "levels": [{"charges": "+1/0", "above_valence_edge_in_hse06_ev": 1.51, "below_conduction_edge_in_hse06_ev": 4.43, "above_valence_edge_in_r2scan_ev": 0.05, "notes_on_hse06": ["Here a carrier lies mainly on the film's atoms beyond the defect's first neighbours at charge +1, in a trap that the film has anyway or that the defect made."]}, {"charges": "0/−1", "above_valence_edge_in_hse06_ev": 1.25, "below_conduction_edge_in_hse06_ev": 4.69, "above_valence_edge_in_r2scan_ev": 0.98}, {"charges": "−1/−2", "above_valence_edge_in_hse06_ev": 2.7, "below_conduction_edge_in_hse06_ev": 3.24, "above_valence_edge_in_r2scan_ev": 2.26}, {"charges": "−2/−3", "above_valence_edge_in_hse06_ev": 4.67, "below_conduction_edge_in_hse06_ev": 1.26, "above_valence_edge_in_r2scan_ev": 3.79}, {"charges": "+1/−1", "above_valence_edge_in_hse06_ev": 1.38, "below_conduction_edge_in_hse06_ev": 4.56, "above_valence_edge_in_r2scan_ev": 0.51, "notes_on_hse06": ["Here a carrier lies mainly on the film's atoms beyond the defect's first neighbours at charge +1, in a trap that the film has anyway or that the defect made."]}], "vertical_levels": [{"from_charge": "0", "to_charge": "−1", "above_valence_edge_in_hse06_ev": 2.4, "below_conduction_edge_in_hse06_ev": 3.54}, {"from_charge": "−1", "to_charge": "0", "above_valence_edge_in_hse06_ev": 0.18, "below_conduction_edge_in_hse06_ev": 5.76}, {"from_charge": "−1", "to_charge": "−2", "above_valence_edge_in_hse06_ev": 4.16, "below_conduction_edge_in_hse06_ev": 1.78}, {"from_charge": "−2", "to_charge": "−1", "above_valence_edge_in_hse06_ev": 1.3, "below_conduction_edge_in_hse06_ev": 4.64}, {"from_charge": "−2", "to_charge": "−3", "above_valence_edge_in_hse06_ev": 6.25, "below_conduction_edge_in_hse06_ev": -0.31, "notes_on_hse06": ["Here it lies within the conduction band."]}, {"from_charge": "−3", "to_charge": "−2", "above_valence_edge_in_hse06_ev": 3.0, "below_conduction_edge_in_hse06_ev": 2.94}], "u_by_charge_in_hse06_ev": {"−1": 1.45, "−2": 1.98}, "states_in_hse06": [{"charge": "+1", "unpaired_electrons": 3, "carriers": "some trapped elsewhere in the film", "lowest_of_the_charges_tried_at_fermi_levels": "below 1.38 eV", "formation_energy_in_r2scan_ev": 8.03, "correction_included_in_hse06_ev": 0.24, "bonds_of_the_added_Ni": "O at 1.74, O at 1.84, O at 1.86, O at 1.88 Å", "new_bonds_between_anions": ["O59–O78 at 1.45 Å"], "atoms_with_most_spin": [{"atom": "Ni110", "spin": 2.02}, {"atom": "O41", "spin": 0.4, "from_the_added_atom_angstrom": 1.7, "bonds": "Ni at 1.74, La at 2.41, La at 2.48 Å"}, {"atom": "O90", "spin": 0.22, "from_the_added_atom_angstrom": 1.9, "bonds": "Ni at 1.88, La at 2.34, La at 2.37, La at 2.70 Å"}, {"atom": "O40", "spin": 0.18, "from_the_added_atom_angstrom": 1.8, "bonds": "Ni at 1.84, La at 2.37, La at 2.47, La at 2.60 Å"}], "trapped_pairs": [{"what": "two holes, in a new bond", "mainly_on": [{"atom": "O59", "from_the_added_atom_angstrom": 6.7, "bonds": "O at 1.45, La at 2.32, La at 2.44 Å"}, {"atom": "O78", "from_the_added_atom_angstrom": 5.5, "bonds": "O at 1.45, La at 2.39, La at 2.43, La at 2.61 Å"}]}], "other_minima": [{"uncorrected_energy_over_this_in_hse06_ev": 1.21, "unpaired_electrons": 5, "carriers": "on or beside the defect"}, {"uncorrected_energy_over_this_in_hse06_ev": 1.23, "unpaired_electrons": 3, "carriers": "on or beside the defect"}, {"uncorrected_energy_over_this_in_hse06_ev": 1.26, "unpaired_electrons": 3, "carriers": "on or beside the defect"}, {"uncorrected_energy_over_this_in_hse06_ev": 1.45, "unpaired_electrons": 1, "carriers": "on or beside the defect"}], "unpaired_electrons_tried_in_either_method": [1, 3, 5], "starts": {"HSE06": 10, "r²SCAN": 26}, "largest_force_ev_per_angstrom": 0.019, "relaxed_positions_of_atoms_that_moved_over_0.15_angstrom": {"La1": [3.07, 0.78, 9.1], "La5": [11.12, 7.4, 8.81], "La6": [0.45, 5.77, 1.47], "La8": [9.4, 10.46, 2.64], "La10": [0.35, 10.56, 5.33], "La11": [8.4, 6.94, 11.52], "La15": [0.97, 11.87, 1.71], "La17": [2.22, 9.07, 9.43], "O23": [8.89, 8.01, 9.36], "O25": [1.63, 12.03, 3.97], "O29": [8.93, 8.91, 4.56], "O33": [6.72, 9.01, 8.36], "O34": [1.98, 8.9, 4.64], "O40": [10.53, 6.07, 10.97], "O41": [9.15, 3.39, 9.85], "O46": [1.46, 7.54, 2.3], "O47": [10.3, 9.58, 6.66], "O48": [10.2, 0.7, 8.94], "O50": [9.68, 4.69, 5.37], "O54": [10.54, 2.62, 7.06], "O55": [4.89, 10.84, 8.91], "O58": [8.48, 7.67, 6.81], "O59": [1.42, 9.86, 7.41], "O66": [12.05, 3.58, 9.84], "O68": [4.9, 10.94, 1.15], "O70": [0.85, 1.0, 7.86], "O72": [7.18, 6.24, 8.51], "O73": [11.6, 9.55, 9.93], "O74": [9.75, 8.87, 0.84], "O76": [10.73, 7.19, 5.63], "O79": [3.15, 1.26, 2.56], "O85": [10.06, 0.02, 3.7], "O88": [8.13, 7.42, 2.68], "Si93": [7.5, 8.41, 3.79], "Si100": [11.07, 1.21, 7.68], "Si101": [7.75, 7.71, 8.26], "Si104": [1.57, 8.89, 3.06]}}, {"charge": "0", "unpaired_electrons": 2, "carriers": "on or beside the defect", "formation_energy_in_r2scan_ev": 8.08, "bonds_of_the_added_Ni": "O at 1.75, O at 1.76, O at 1.80, O at 1.83 Å", "atoms_with_most_spin": [{"atom": "Ni110", "spin": 1.82}, {"atom": "O41", "spin": -0.46, "from_the_added_atom_angstrom": 1.8, "bonds": "Ni at 1.75, La at 2.56, La at 2.62 Å"}, {"atom": "O40", "spin": 0.27, "from_the_added_atom_angstrom": 1.8, "bonds": "Ni at 1.76, La at 2.40, La at 2.55, La at 2.78 Å"}, {"atom": "O90", "spin": 0.26, "from_the_added_atom_angstrom": 1.8, "bonds": "Ni at 1.80, La at 2.39, La at 2.49, La at 2.79 Å"}], "other_minima": [{"uncorrected_energy_over_this_in_hse06_ev": 0.03, "unpaired_electrons": 4}, {"uncorrected_energy_over_this_in_hse06_ev": 0.06, "unpaired_electrons": 4, "carriers": "some trapped elsewhere in the film"}, {"uncorrected_energy_over_this_in_hse06_ev": 0.67, "unpaired_electrons": 2, "carriers": "some trapped elsewhere in the film"}], "unpaired_electrons_tried_in_either_method": [0, 2, 4], "starts": {"HSE06": 6, "r²SCAN": 15}, "largest_force_ev_per_angstrom": 0.023, "relaxed_positions_of_atoms_that_moved_over_0.15_angstrom": {"O40": [10.6, 6.05, 11.0], "O41": [9.15, 3.45, 9.88], "O57": [7.23, 2.58, 0.2], "O74": [9.82, 8.9, 0.82]}}, {"charge": "−1", "unpaired_electrons": 3, "carriers": "on or beside the defect", "lowest_of_the_charges_tried_at_fermi_levels": "above 1.38 eV and below 2.70 eV", "formation_energy_in_r2scan_ev": 9.06, "correction_included_in_hse06_ev": 0.06, "bonds_of_the_added_Ni": "O at 1.75, O at 1.83, O at 1.86, O at 1.88 Å", "atoms_with_most_spin": [{"atom": "Ni110", "spin": 2.02}, {"atom": "O41", "spin": 0.38, "from_the_added_atom_angstrom": 1.7, "bonds": "Ni at 1.75, La at 2.39, La at 2.49 Å"}, {"atom": "O90", "spin": 0.23, "from_the_added_atom_angstrom": 1.9, "bonds": "Ni at 1.88, La at 2.39, La at 2.40, La at 2.62 Å"}, {"atom": "O40", "spin": 0.19, "from_the_added_atom_angstrom": 1.8, "bonds": "Ni at 1.83, La at 2.34, La at 2.51, La at 2.72 Å"}], "other_minima": [{"uncorrected_energy_over_this_in_hse06_ev": 0.49, "unpaired_electrons": 1}], "unpaired_electrons_tried_in_either_method": [1, 3], "starts": {"HSE06": 2, "r²SCAN": 17}, "largest_force_ev_per_angstrom": 0.013, "relaxed_positions_of_atoms_that_moved_over_0.15_angstrom": {"La5": [11.22, 7.44, 8.76], "La17": [2.29, 9.11, 9.39], "O40": [10.55, 6.06, 11.0], "O41": [9.15, 3.41, 9.8], "O66": [12.05, 3.62, 9.82], "O74": [9.77, 8.94, 0.82]}}, {"charge": "−2", "unpaired_electrons": 2, "carriers": "on or beside the defect", "lowest_of_the_charges_tried_at_fermi_levels": "above 2.70 eV and below 4.67 eV", "formation_energy_in_r2scan_ev": 11.32, "correction_included_in_hse06_ev": 0.36, "bonds_of_the_added_Ni": "O at 1.86, O at 1.94, O at 1.95, O at 1.98 Å", "atoms_with_most_spin": [{"atom": "Ni110", "spin": 1.71}], "unpaired_electrons_tried_in_either_method": [0, 2], "starts": {"HSE06": 1, "r²SCAN": 16}, "largest_force_ev_per_angstrom": 0.01, "relaxed_positions_of_atoms_that_moved_over_0.15_angstrom": {"La5": [11.21, 7.33, 8.86], "La14": [9.23, 1.22, 10.84], "La16": [0.59, 3.54, 7.4], "La17": [2.27, 9.1, 9.39], "O27": [5.11, 1.16, 6.6], "O38": [3.1, 4.72, 10.09], "O40": [10.58, 6.21, 11.03], "O41": [9.18, 3.18, 9.62], "O47": [10.52, 9.54, 6.74], "O48": [10.14, 0.64, 8.7], "O61": [6.35, 3.31, 8.94], "O62": [10.89, 12.24, 6.39], "O66": [12.06, 3.68, 9.87], "O73": [11.58, 9.54, 9.9], "O74": [9.72, 8.99, 0.84], "O77": [6.63, 8.57, 11.52], "O81": [4.41, 3.26, 5.23], "O84": [5.4, 6.42, 10.79], "O90": [10.44, 5.25, 8.17], "Ni110": [10.34, 4.57, 10.03]}}, {"charge": "−3", "unpaired_electrons": 1, "carriers": "on or beside the defect", "lowest_of_the_charges_tried_at_fermi_levels": "above 4.67 eV", "formation_energy_in_r2scan_ev": 15.1, "correction_included_in_hse06_ev": 0.82, "bonds_of_the_added_Ni": "O at 1.86, O at 1.91, O at 2.04 Å", "atoms_with_most_spin": [{"atom": "Ni110", "spin": 0.94}], "other_minima": [{"uncorrected_energy_over_this_in_hse06_ev": 0.07, "unpaired_electrons": 1}, {"uncorrected_energy_over_this_in_hse06_ev": 0.91, "unpaired_electrons": 3, "carriers": "some trapped elsewhere in the film"}], "unpaired_electrons_tried_in_either_method": [1, 3], "starts": {"HSE06": 3, "r²SCAN": 15}, "largest_force_ev_per_angstrom": 0.023, "relaxed_positions_of_atoms_that_moved_over_0.15_angstrom": {"La1": [2.41, 0.81, 9.04], "La2": [9.09, 11.1, 7.73], "La5": [11.23, 7.31, 8.9], "La8": [9.45, 10.54, 2.6], "La13": [5.17, 5.31, 8.79], "La14": [9.25, 1.23, 10.75], "La16": [0.48, 3.55, 7.34], "O31": [2.34, 10.68, 0.11], "O33": [6.93, 8.92, 8.02], "O38": [3.18, 4.77, 10.12], "O39": [4.77, 1.92, 10.54], "O40": [10.6, 6.31, 11.04], "O41": [9.33, 3.12, 9.55], "O45": [10.78, 5.6, 3.21], "O47": [10.56, 9.51, 6.74], "O48": [10.16, 0.56, 8.59], "O52": [1.03, 3.64, 0.89], "O54": [10.26, 2.56, 6.65], "O55": [5.12, 10.55, 8.96], "O59": [2.25, 11.0, 8.13], "O60": [1.42, 5.5, 8.18], "O62": [10.74, 12.18, 6.24], "O66": [12.5, 2.94, 9.59], "O69": [2.79, 1.27, 5.43], "O70": [0.6, 1.05, 7.29], "O73": [11.56, 9.56, 9.85], "O74": [9.71, 8.99, 0.8], "O76": [10.9, 7.33, 5.23], "O77": [6.64, 8.64, 11.6], "O79": [3.15, 1.27, 2.74], "O81": [4.4, 3.23, 5.25], "O83": [7.83, 1.03, 6.74], "O84": [5.52, 6.49, 10.76], "O89": [1.88, 1.41, 11.32], "O90": [10.51, 5.22, 8.18], "Si100": [10.83, 1.16, 7.25], "Si103": [0.57, 2.37, 0.01], "Ni110": [10.1, 4.72, 10.11]}}]}